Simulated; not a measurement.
{"material": "amorphous Ge₃₂Se₄₄S₂₄", "nominal_atomic_percent": {"Ge": 32.0, "S": 24.0, "Se": 44.0}, "how_its_cells_were_made": "A learned potential (a NEP) cooled 6 melts of about 100 atoms (starting temperature 1200 K) at 0.7 K/ps, under 0.3 GPa, and another, PET-MAD, annealed them. VASP, in r²SCAN+rVV10 without spin, then relaxed each glass's atoms and volume at 0 K. The melts were cooled under a load, which was chosen to bring six trial glasses near their measured densities. So fast a quench leaves more disorder than a real glass has, and the composition may really crystallise or unmix.", "cell": "Number 3 of 6. One cell's values scatter about the glass's.", "atoms_in_the_cell": {"Ge": 32, "S": 24, "Se": 44}, "structure": {"method": "A learned potential's quench, last relaxed in r²SCAN+rVV10 by our DFT code.", "cubic_cell_side_angstrom": 14.411, "positions_angstrom": {"Ge": [[9.69, 3.22, 8.21], [4.35, 2.66, 3.74], [12.2, 2.95, 5.76], [12.5, 9.61, 3.93], [4.74, 7.11, 9.47], [9.56, 5.83, 0.7], [1.04, 9.37, 3.66], [10.19, 0.16, 6.51], [6.33, 7.41, 6.81], [9.59, 2.41, 14.15], [7.19, 1.49, 5.58], [8.19, 8.6, 13.11], [0.79, 3.63, 11.16], [9.09, 8.39, 5.14], [11.61, 0.22, 14.01], [11.83, 11.72, 8.36], [1.69, 5.76, 14.2], [7.59, 3.33, 2.5], [2.04, 0.3, 2.07], [10.44, 9.85, 10.89], [0.05, 13.37, 13.5], [0.69, 6.85, 10.77], [13.57, 11.42, 10.61], [1.93, 5.91, 2.85], [7.21, 11.34, 11.36], [3.37, 1.39, 10.22], [6.03, 13.73, 10.18], [5.96, 2.76, 10.44], [9.81, 9.13, 1.87], [6.24, 10.35, 4.92], [0.28, 2.69, 4.09], [3.67, 12.21, 3.78]], "S": [[14.19, 10.53, 5.11], [13.8, 8.96, 2.21], [1.74, 5.13, 9.85], [8.33, 6.58, 6.19], [2.03, 13.71, 4.07], [8.18, 8.23, 3.09], [7.71, 1.32, 3.39], [8.03, 13.96, 6.29], [13.89, 10.85, 8.48], [5.31, 8.33, 5.04], [6.19, 13.06, 12.32], [9.4, 11.66, 11.7], [3.26, 8.84, 9.7], [6.35, 9.43, 12.15], [10.8, 1.38, 1.34], [4.28, 2.96, 8.96], [0.2, 5.6, 1.51], [12.04, 13.01, 10.19], [1.32, 8.38, 9.23], [7.33, 1.09, 9.79], [9.53, 7.89, 11.47], [10.39, 10.02, 8.67], [6.86, 11.88, 9.22], [10.68, 1.57, 4.86]], "Se": [[11.44, 7.98, 5.3], [12.47, 12.46, 0.04], [8.26, 10.38, 6.16], [2.93, 10.26, 2.6], [7.65, 3.37, 6.92], [9.86, 0.75, 12.48], [12.97, 4.26, 3.93], [4.01, 1.6, 1.67], [0.11, 1.62, 2.02], [11.39, 4.56, 7.21], [4.86, 5.93, 11.48], [12.6, 9.65, 11.86], [9.11, 10.35, 0.02], [11.27, 7.41, 1.1], [9.43, 4.75, 2.82], [1.63, 7.29, 4.72], [1.57, 7.67, 12.84], [1.07, 12.2, 11.69], [4.65, 11.83, 5.9], [5.43, 12.94, 2.39], [10.79, 10.96, 3.05], [4.79, 1.3, 5.62], [10.65, 4.45, 13.54], [3.59, 6.18, 1.21], [1.04, 1.44, 10.33], [10.73, 1.1, 8.56], [12.87, 3.93, 10.88], [6.61, 8.48, 8.88], [11.57, 12.66, 6.22], [6.56, 10.85, 2.59], [14.22, 1.7, 6.18], [13.61, 1.12, 13.09], [7.03, 4.83, 10.85], [2.14, 13.24, 0.23], [7.46, 6.7, 14.32], [3.83, 13.66, 9.34], [4.73, 5.79, 7.46], [7.29, 2.84, 0.2], [12.79, 6.32, 11.05], [9.53, 3.99, 10.36], [2.37, 3.97, 4.46], [1.82, 3.61, 13.31], [4.64, 1.77, 12.19], [5.8, 4.51, 3.51]]}}, "density": {"method": "The volume that VASP's r²SCAN+rVV10 gave after the learned potential's quench.", "known_error": "It was about 4% under the measured density in 32 chalcogenide glasses and films.", "g_per_cm3": 3.64}, "thermal_conductivity": {"method": "Calculated by the harmonic theory of Allen and Feldman, in r²SCAN+rVV10 without spin, by our plane-wave PAW DFT code. That relaxed the cell's atoms again at its volume, to 0.003 eV/Å, and found its force constants by perturbation theory, at 300 eV and Γ. They were interpolated to 4×4×4 wavevectors, with the long-ranged forces of the Born charges. A mode's diffusivity sums its couplings to the others by the heat flux, and we gave that sum's delta function a Gaussian's standard deviation of 0.5 meV, which is four spacings of the lower half of the modes. The modes have Bose–Einstein statistics, and the structure is frozen at every temperature. Anharmonicity, the long free paths of sound waves, any electrons' heat and a film's interfaces are left out.", "known_error": "It usually reads low, and it failed its check on changes. For about 35 chalcogenide glasses and films at room temperature, it gave a median of about 0.75 of the measured value, and 0.6 to 1.15 for eight in ten. Most bulk selenides read about 0.7, as did Ge₂Sb₂Te₅, the best-measured film, while one laboratory's films and two Te-rich glasses mostly read high. It followed the changes among bulk Ge–Ga–Se glasses, but among like tellurides it did worse than assuming none. Other temperatures are unchecked, and many such glasses soften or crystallise below 600 K.", "at_300_k_w_per_m_k": 0.153, "along_x_y_and_z_at_300_k_w_per_m_k": [0.17, 0.153, 0.136], "by_temperature_w_per_m_k": {"100 K": 0.131, "150 K": 0.143, "200 K": 0.148, "250 K": 0.151, "300 K": 0.153, "400 K": 0.155, "500 K": 0.156, "600 K": 0.156}}, "dielectric_response": {"method": "Perturbation theory in r²SCAN+rVV10 by our DFT code, on one shifted k-point, with the ions' part from the harmonic modes at Γ. One soft mode can dominate that part in a cell.", "known_error": "These weren't checked against measurements, and defect levels in a quenched cell's gap can inflate them. In 99 chalcogenide cells the electronic constant was a median 6% above that of a method in VASP, and the static one 9%.", "electronic_dielectric_constant": 5.38, "static_dielectric_constant": 7.43, "mean_born_charges_e": {"Ge": 2.42, "S": -1.3, "Se": -1.05}}, "run_times": ["r²SCAN+rVV10 relaxation, perturbation theory with a field and Allen–Feldman sums in our DFT code (100 atoms): 831 s on 16 vCPUs (AMD EPYC)."]}